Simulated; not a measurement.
{"formula": "Gd2O2ICl", "space_group": "P4mm", "property": "band gap", "method": {"name": "HSE06, without phonons or spin–orbit coupling, but for the values that name the coupling", "program": "dft", "known_error": "In our tests on crystals other than halides to which it gave 4 to 6 eV, HSE06 missed 14 measured band gaps by 0.4 eV on average, nearly always too narrow, and 28 edges of absorption by as much, either way."}, "notes": ["The least direct gap is taken within one spin.", "That is with the moments along c, and is only an estimate, since a magnet's band edges may be other states in the two methods.", "The remaining notes are on the crystal's structure and ground state.", "r²SCAN+rVV10 can choose the wrong magnetic order, or give one to a crystal that really has none."], "caution": "The crystal's structure or ground state is in some doubt; see the notes after the results.", "structure": {"cell": {"a": 3.913, "c": 8.128}, "sites": [["Gd", "1a", 0, 0, 0], ["Gd", "1b", 0.5, 0.5, 0.2821], ["O", "2c", 0.5, 0, 0.1441], ["I", "1a", 0, 0, 0.5158], ["Cl", "1b", 0.5, 0.5, 0.8352]], "relaxed_in": "r²SCAN+rVV10", "starting_structure": "a calculated one, made by putting other elements into a structure from the Materials Project or the Crystallography Open Database and relaxing it with the learned potential PET-OMat"}, "values": {"band_gap_eV": 4.64, "gap_type": "between opposite spins", "valence_top_at": "R", "conduction_bottom_at": "Γ", "least_direct_gap_eV": 4.79, "least_direct_gap_at": "Γ", "band_gap_with_spin_orbit_eV": 4.39}, "ground_state": {"method": "r²SCAN+rVV10", "program": "dft", "energy_above_hull_meV_per_atom": 25, "band_gap_eV": 3.48, "band_gap_with_spin_orbit_eV": 3.23, "magnetic_order": "ferrimagnetic", "kind_of_order_is_decided_in_this_method": false}, "notes_on_the_results": {"notes": ["The valence top is in the spin of the negative moments, and the conduction bottom in the other.", "The gap with spin–orbit coupling is HSE06's, less the 0.25 eV that the coupling takes from the gap in r²SCAN+rVV10 on this structure.", "The remaining notes are on the crystal's structure and ground state.", "The crystal's relaxation moved far from the starting structure.", "The magnetic order is undecided, since the lowest states are too close to rank with confidence. Its opposed Gd moments are equal, as in an antiferromagnet, and it counts as ferrimagnetic only because no symmetry relates their sites."]}, "run_times": {"this_property": ["HSE06 single point with band energies, 2 runs (6 atoms, 75 k-points, spin-polarised): 11 s (bands at 1 k-point) and 26 s (bands at 7 k-points) on 16 vCPUs."]}}